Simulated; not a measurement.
{"molecule": "SiMe2(SH)", "what": "The cross section and rate for the ionisation of dimethyl(sulfanyl)silicon by electrons, with its polarisability, in the gas", "formula": "C2H7SSi", "ligands": {"Me": "methyl", "SH": "sulfanyl"}, "about": "Each species is calculated as one molecule in vacuum, in its lowest form found. Molecules are chosen to fill series, and some have never been made.", "series": ["The ions of MMe2(SH), in the gas", "The ions of Si(SH)X2, in the gas", "The ions of SiMe2X, in the gas", "The ions of SiMeₙ(SH), in the gas", "The ions of SiMe₃₋ₙ(SH)ₙ, in the gas"], "method": {"structure": "The lowest form found of the neutral, a doublet, from starts that the learned potential OrbMol-v2 proposed. It was relaxed in ωB97X-D3(BJ), in PySCF.", "cross_section": "The binary-encounter-Bethe (BEB) model of Kim and Rudd (Phys. Rev. A 50, 3954), a formula with no fitted constant, on the binding and kinetic energies of Hartree–Fock orbitals from PySCF 2.15.1. Those are in def2-TZVP. The level with the largest share (94%) of the orbital that ωB97X-D3(BJ)'s ion lacks is moved to ωB97M-V's vertical ionisation energy, as is any that lies above that, and the others keep Hartree–Fock's energies, which are often too deep. The rates depend strongly on those levels, so they're rougher than the peak. It's the total over all the ions that a collision gives, but leaves out excitation followed by autoionisation. Orbitals of like energies are listed together. Atoms beyond Ne have that basis uncontracted, and SBKJC core potentials, after Huo and Kim (Chem. Phys. Lett. 319, 576). Ionisation from those cores is left out.", "on_G₀W₀'s_levels": "The same sum, on ωB97X-D3(BJ)'s orbitals in that basis, with their binding energies from PySCF's G₀W₀ (density-fitted, by analytic continuation), and with no level moved. Each estimates a band of the photoelectron spectrum, without spin–orbit coupling, though beyond about 20 eV a real band often breaks up into satellites. Levels that DFT puts deeper than 40 eV only keep DFT's energies, and are marked so. A level's make-up is Löwdin's, in the free atoms' orbitals. Each spin has levels of its own, which only roughly stand for the ion's multiplets.", "dipole_and_polarisability": "ωB97M-V without its VV10 term, in PySCF, with all electrons in x2c-TZVPPall and diffuse functions. The polarisability is the electronic part alone, from the dipole in small static fields."}, "checks_against_measurements": ["On 13 measured peak cross sections of main-group molecules (etchants, CO2 and halides of Si, Ga, Ge and Sn), BEB on Hartree–Fock's levels is off by a mean of 1.54 Å² (20.6%), and it misses the limits that were set beforehand (20% in values, 50% in their differences, and 85% of those with the right sign). Its mean signed error is -9.8%, and its largest is 3.71 Å². Its differences between related molecules are 38% off, and 10 of the 11 that are clearly not zero have the right sign. On those 13, BEB on G₀W₀'s levels is off by 22.7%, and misses the limits too. On 7 more (alcohols, oxides of nitrogen and C2H2), which are too few to judge, the two are off by 12.5% and 20.6%, or 16.1% and 19.5% with a rough value for SiMe4.", "The rates, and the cross sections away from the peak, aren't checked.", "On 240 measured photoelectron bands up to 20 eV, of 50 small closed-shell molecules with no metal (matched in order), G₀W₀ is off by a mean of 0.24 eV (1.6%) and at most 1.0 eV, which passes the limit of 3% that was set beforehand. On 58 measured first bands of closed shells, many with heavy atoms, G₀W₀ is off by a mean of 0.15 eV (1.3%) and at most 0.5 eV, which passes the limit of 3% that was set beforehand. Radicals' aren't checked.", "On 16 measured polarisabilities (of hydrides, halides, three metallocenes and OsO4), ωB97M-V is off by a mean of 0.31 Å³ (3.6%), which passes the limit of 6% that was set beforehand, as do its trends. It had no case like this one, so this counts as unchecked."], "vertical_ionisation_energy_eV": {"ωB97M-V": 7.24, "PBE0-D3(BJ)": 7.4, "r²SCAN-D4": 7.4, "B2GP-PLYP-D3(BJ)": 7.33, "CCSD(T)": 7.37}, "Hartree–Fock_orbitals_[binding_eV,kinetic_eV,electrons]": [[8.3, 18.5, 1, "moved to the ionisation energy"], [10.2, 18.1, 1], [10.7, 18.1, 1], [11.6, 21.3, 1], [12.0, 21.1, 1], [12.0, 26.8, 1], [12.3, 27.2, 1], [14.3, 21.5, 2], [15.1, 25.5, 3], [15.3, 24.2, 2], [15.7, 23.5, 3], [16.8, 18.3, 1], [17.6, 17.2, 1], [25.4, 33.1, 2], [25.6, 21.8, 2], [26.7, 19.7, 2], [305.1, 435.9, 4]], "BEB_cross_section_Å²": {"8 eV": 0.151, "10 eV": 0.547, "12 eV": 1.16, "15 eV": 2.62, "20 eV": 5.79, "30 eV": 9.97, "50 eV": 13.0, "70 eV": 13.3, "100 eV": 12.6, "200 eV": 9.52, "500 eV": 5.38, "1000 eV": 3.21}, "its_peak": {"eV": 65, "Å²": 13.3}, "BEB_rate_coefficient_for_Maxwellian_electrons_m³_per_s": {"kT = 2 eV": {"value": 7.4e-16, "with_the_methods'_highest_and_lowest_ionisation_energies": [6.8e-16, 7.4e-16]}, "kT = 3 eV": {"value": 4.3e-15, "with_the_methods'_highest_and_lowest_ionisation_energies": [4.1e-15, 4.3e-15]}, "kT = 5 eV": {"value": 2.3e-14, "with_the_methods'_highest_and_lowest_ionisation_energies": [2.2e-14, 2.3e-14]}, "kT = 10 eV": {"value": 1e-13, "with_the_methods'_highest_and_lowest_ionisation_energies": [1e-13, 1e-13]}}, "on_G₀W₀'s_levels": {"G₀W₀_levels_[binding_eV,kinetic_eV,electrons,make-up]": [[7.7, 18.7, 1, "49% Si 3p, 21% S 3p"], [9.8, 18.5, 1, "87% S 3p"], [10.2, 18.6, 1, "79% S 3p"], [11.1, 22.2, 1, "53% S 3p, 24% C 2p"], [11.5, 21.7, 1, "56% S 3p, 21% C 2p"], [11.5, 27.3, 2, "60% C 2p"], [13.6, 22.8, 2, "33% S 3p, 29% H 1s"], [14.3, 25.2, 4, "55% C 2p, 34% H 1s"], [14.7, 23.6, 4, "55% C 2p, 32% H 1s"], [15.7, 18.3, 1, "33% C 2p, 24% Si 3s"], [16.1, 17.8, 1, "33% C 2p, 30% Si 3s"], [22.4, 25.5, 2, "33% C 2s, 30% H 1s"], [22.4, 34.1, 2, "52% C 2s, 37% H 1s"], [23.1, 16.4, 2, "42% S 3s, 21% H 1s"], [279.2, 435.5, 4, "99% C 1s", "DFT's"]], "BEB_cross_section_Å²": {"8 eV": 0.0566, "10 eV": 0.421, "12 eV": 1.21, "15 eV": 2.94, "20 eV": 6.52, "30 eV": 11.1, "50 eV": 14.2, "70 eV": 14.5, "100 eV": 13.6, "200 eV": 10.2, "500 eV": 5.76, "1000 eV": 3.43}, "its_peak": {"eV": 63, "Å²": 14.5}, "BEB_rate_coefficient_for_Maxwellian_electrons_m³_per_s": {"kT = 2 eV": 6.9e-16, "kT = 3 eV": 4.4e-15, "kT = 5 eV": 2.5e-14, "kT = 10 eV": 1.1e-13}, "agreement": "Its first level, at 7.66 eV, is 6% above ωB97M-V's vertical ionisation energy. Its peak is 9% above that on Hartree–Fock's levels, and its rate at kT = 3 eV is 3% above theirs."}, "in_ωB97M-V": {"dipole_moment_D": 1.46, "mean_polarisability_Å³": 12.0}, "atoms_in_ωB97X-D3(BJ)_Å": "Si 0.000 0.000 0.000; C 0.194 -0.089 1.864; H -0.449 -0.861 2.291; H 1.228 -0.316 2.132; H -0.075 0.872 2.315; C 1.056 1.372 -0.731; H 0.793 2.326 -0.263; H 0.903 1.464 -1.809; H 2.116 1.175 -0.552; S -2.082 0.388 -0.328; H -1.978 0.497 -1.658", "run_times": ["ωB97X-D3(BJ) relaxations of a neutral species, with its vibrations, and its single points in four functionals and with spin–orbit coupling, and its ions at that structure, its Hartree–Fock orbitals and its dipole in small fields, in PySCF (11 atoms): 766 s on 4 vCPUs (AMD EPYC).", "ωB97X-D3(BJ) single points of a neutral and its cation, with the neutral's Hartree–Fock orbitals and G0W0 levels, in PySCF (11 atoms): 71 s on 4 vCPUs (Intel Xeon)."]}